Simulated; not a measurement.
{"material": "amorphous SiO₂/largely crystalline HfO₂ with an oxide layer of 75% Pr and 25% Sr", "family": "dipole layers between amorphous silica and largely crystalline hafnia", "design": {"dopant": "Sr", "codopant": "Pr", "share": 75}, "added_cations_1e14_per_cm2": {"Pr": 5.44, "Sr": 1.81}, "method": "Learned potentials made this structure. NEP89 quenched the two films, and PET-MAD relaxed them, and then, with every mass set to 25 u, melted the middle of the stack at 5000 K, held it at 3200 K for 4.5 ps, cooled it to 1400 K in 9 ps and then to 100 K, and relaxed it. r²SCAN in our DFT code at 500 eV (PAW, Γ point, dipole correction) then relaxed it for up to 12 steps, towards 0.12 eV/Å. Atoms tagged 0 stayed where the potentials put them, and those tagged 2 moved as one body. The undoped stacks' and crystalline oxides' values were calculated beforehand in our DFT code, with the same PAW files. A threshold shift is the vacuum step of a blank, which is the same stack with a layer of HfO₂, less this stack's. The learned potential is poor for open 4f shells, so it melted La in place of Pr, and only the DFT relaxation tells the two apart. There Pr is trivalent, with its 4f electrons held in the core, so their levels are left out of the gap.", "check_against_measurements": "This method missed its check: for six elements, differences between mean shifts were 0.32 V off, where 0.25 was allowed and predicting no change gives 0.44. That supports a large change's direction, and not its size. The other quantities are unchecked. No measured shift was compared for Pr. Measured with Sr alone, in other stacks: the most negative of five caps of unknown dose (Kirsch et al., Applied Physics Letters, 2008), whose shifts were 0.25 to 0.6 V in size (Sivasubramani et al., VLSI Symposium 2007).", "limits": "There is no silicon channel, gate metal or fixed charge, and the layer was put at the interface by hand. The potentials have no explicit long-range electrostatics. PET-MAD's energies favour large dipoles more than r²SCAN's do, so it probably exaggerates differences between layers. The slab's free faces can set its gap. The melt's height is fixed by an assumed volume for each oxide, which the added thickness mostly repeats.", "note": "This is one small glass. Its step scatters from glass to glass by 0.6 to 1.2 V, depending on the layer, so only the mean of many is a prediction. A state's shares are as our DFT code divides it among the atoms, and another division would give other shares.", "caution": "Some of these results are doubtful; see the notes after them.", "zero_of_the_shifts": "The blank only adds HfO₂ to HfO₂, which should shift nothing, yet its vacuum step lies 0.26 ± 0.05 V from that of the stack with no layer, for an unknown cause. So the zero of these shifts is unsure by about that much, and those from the blank were mostly more negative than the measured ones.", "threshold_shift_of_all_cells_V": {"mean": -0.801, "standard_error": 0.067, "cells": 128, "mean_from_the_stack_with_no_layer": -0.536}, "r2SCAN": {"vacuum_step_hafnia_less_silica_eV": -0.263, "slab_gap_eV": 3.547, "highest_filled_state_shares": {"O": 0.96, "Si": 0.0, "Hf": 0.04, "Sr": 0.0, "Pr": 0.0}, "lowest_empty_state_shares": {"O": 0.52, "Si": 0.03, "Hf": 0.18, "Sr": 0.08, "Pr": 0.18}, "threshold_shift_V": -0.653, "largest_force_left_eV_per_angstrom": 0.634, "dopants": {"Pr": {"effective_coordination_number": 5.34, "oxygen_bond_angstrom": 2.396, "share_of_its_oxygens_on_Si": 0.5, "share_of_its_oxygens_on_Hf": 0.66}, "Sr": {"effective_coordination_number": 5.46, "oxygen_bond_angstrom": 2.497, "share_of_its_oxygens_on_Si": 0.42, "share_of_its_oxygens_on_Hf": 0.67}}, "Si_O_Si_bridges": 42, "oxygens_on_one_Si": 13, "O_O_bonds": 0}, "structure_from_the_learned_potentials": {"cell_angstrom": [10.5, 10.5, 30.0], "elements": "O O O O O O O O O O Si O O Si O Si O Si Si Si O O Si O Si Si O O O O O O O O O Si Si Si Si O O O O Si Si Si Si O O O O O O Si O Si Si Si O Si Si O O O Si O O O O O O O O O Hf O O Hf O O O O Hf Hf O Hf Hf O O O O O O O Hf Hf Hf O O O Hf O O O O Hf O O O O O Hf Hf O O O O Hf O O O Hf Hf O O Hf Hf O O O Hf O Hf O O Hf Hf O Hf O Hf O O O Sr O Pr Pr Pr O O O Pr O O O Pr O O Sr Pr O O", "tags": "1111110101100110011011001100011111101000000011001010110101000101010000002122121222221111211211111221122111122212122222112121221122222111112122111111111111111111111", "positions_angstrom": [[0.38, 5.292, 14.083], [4.591, 4.587, 13.202], [9.692, 9.872, 11.217], [1.451, 0.428, 10.094], [0.289, 7.638, 12.526], [5.606, 8.126, 16.78], [4.453, 9.65, 7.108], [2.077, 1.628, 14.15], [8.537, 1.467, 6.66], [8.163, 7.165, 10.787], [4.605, 6.008, 12.435], [7.376, 3.233, 5.347], [0.946, 4.693, 7.349], [6.325, 10.348, 12.564], [6.003, 0.24, 11.028], [6.876, 3.673, 9.27], [5.668, 2.308, 6.872], [8.374, 1.397, 14.518], [1.791, 1.975, 10.563], [7.638, 4.477, 6.388], [7.59, 4.643, 10.356], [6.967, 2.13, 9.742], [7.037, 1.801, 6.132], [3.736, 7.984, 9.168], [4.381, 9.075, 17.332], [10.475, 10.29, 9.839], [4.227, 7.091, 6.761], [0.634, 2.072, 6.94], [2.06, 8.692, 7.242], [9.327, 9.321, 13.876], [3.196, 2.14, 11.31], [4.233, 5.941, 10.857], [9.872, 1.612, 13.933], [0.704, 2.178, 11.813], [8.604, 6.542, 13.677], [10.15, 5.696, 7.372], [10.244, 9.177, 12.604], [1.544, 3.213, 7.678], [5.978, 0.838, 9.519], [6.539, 0.26, 5.755], [0.088, 8.867, 9.074], [5.784, 6.479, 8.737], [7.687, 3.846, 7.886], [4.573, 2.698, 7.998], [6.923, 7.616, 11.701], [4.827, 7.077, 9.869], [0.469, 8.68, 7.492], [9.09, 5.178, 6.247], [5.704, 8.09, 10.761], [5.279, 3.87, 8.912], [7.282, 0.947, 13.338], [10.352, 9.984, 6.716], [4.914, 10.37, 13.332], [0.769, 1.34, 13.196], [9.738, 0.863, 8.847], [10.069, 6.186, 13.028], [5.798, 6.813, 7.13], [8.839, 5.724, 10.344], [4.536, 1.378, 8.954], [9.944, 0.983, 7.246], [3.575, 8.362, 7.578], [9.825, 5.384, 11.583], [6.461, 5.6, 6.301], [3.76, 10.065, 16.194], [6.073, 9.755, 6.972], [8.413, 0.409, 15.817], [9.519, 5.755, 8.866], [6.605, 8.215, 6.82], [3.15, 3.108, 7.337], [6.627, 10.364, 8.387], [1.504, 2.949, 9.266], [10.481, 7.232, 6.975], [4.615, 1.549, 22.836], [1.037, 10.209, 12.893], [1.113, 8.27, 24.225], [1.11, 9.524, 22.642], [9.61, 8.427, 17.276], [6.361, 5.685, 23.125], [6.385, 5.462, 20.996], [1.115, 6.798, 22.838], [6.361, 4.311, 24.595], [8.109, 9.526, 22.642], [9.862, 5.687, 23.125], [4.614, 3.018, 24.227], [0.441, 1.962, 16.956], [2.554, 6.697, 19.359], [2.407, 1.39, 16.321], [9.44, 5.854, 20.729], [8.112, 6.801, 22.835], [4.309, 2.289, 15.642], [0.678, 7.744, 19.757], [1.116, 4.272, 22.645], [6.122, 0.257, 20.881], [4.786, 2.745, 20.242], [1.19, 8.219, 17.016], [1.334, 9.549, 20.507], [4.08, 3.633, 17.312], [2.864, 1.871, 24.653], [2.862, 4.312, 24.604], [3.204, 4.728, 18.722], [9.169, 7.432, 19.386], [9.858, 1.872, 24.652], [2.864, 7.122, 24.653], [5.878, 4.219, 18.384], [7.989, 8.806, 20.025], [6.02, 6.167, 17.574], [9.023, 4.066, 18.33], [6.362, 9.562, 24.601], [8.113, 1.554, 22.827], [4.612, 6.8, 22.834], [1.144, 10.148, 15.964], [9.86, 0.436, 23.126], [4.618, 4.663, 20.375], [6.361, 7.12, 24.652], [9.862, 7.122, 24.651], [4.618, 9.525, 22.64], [4.61, 4.273, 22.644], [2.862, 0.436, 23.125], [2.755, 0.489, 20.935], [7.856, 2.498, 20.186], [1.111, 1.549, 22.842], [4.311, 0.95, 19.857], [4.614, 8.27, 24.225], [0.986, 10.036, 18.541], [2.863, 9.563, 24.594], [8.112, 3.02, 24.221], [10.066, 0.232, 17.264], [3.104, 8.093, 17.752], [8.112, 4.278, 22.639], [6.367, 1.869, 24.65], [8.111, 8.27, 24.226], [9.861, 4.314, 24.597], [6.365, 0.433, 23.125], [3.045, 8.38, 20.447], [2.965, 5.644, 21.031], [8.079, 4.508, 20.143], [8.156, 0.5, 20.414], [10.039, 0.182, 20.997], [1.112, 3.022, 24.23], [4.9, 5.145, 16.136], [2.863, 5.684, 23.13], [9.857, 9.563, 24.598], [1.117, 6.282, 17.694], [4.919, 9.837, 18.666], [2.687, 5.506, 14.808], [7.06, 8.886, 12.705], [4.27, 2.214, 13.288], [8.03, 8.345, 15.385], [0.068, 4.356, 16.79], [3.46, 1.709, 18.09], [7.879, 2.851, 15.081], [7.654, 6.286, 18.79], [6.962, 4.889, 14.396], [7.467, 6.153, 16.101], [2.27, 3.608, 16.357], [3.769, 7.102, 13.237], [2.918, 9.141, 14.075], [1.768, 7.642, 15.265], [4.778, 6.655, 19.198], [7.408, 2.416, 17.611], [5.559, 8.301, 20.68], [8.532, 0.52, 18.486], [6.236, 6.374, 12.537]]}, "structure_after_r2SCAN": {"cell_angstrom": [10.5, 10.5, 30.0], "elements": "O O O O O O O O O O Si O O Si O Si O Si Si Si O O Si O Si Si O O O O O O O O O Si Si Si Si O O O O Si Si Si Si O O O O O O Si O Si Si Si O Si Si O O O Si O O O O O O O O O Hf O O Hf O O O O Hf Hf O Hf Hf O O O O O O O Hf Hf Hf O O O Hf O O O O Hf O O O O O Hf Hf O O O O Hf O O O Hf Hf O O Hf Hf O O O Hf O Hf O O Hf Hf O Hf O Hf O O O Sr O Pr Pr Pr O O O Pr O O O Pr O O Sr Pr O O", "tags": "1111110101100110011011001100011111101000000011001010110101000101010000002122121222221111211211111221122111122212122222112121221122222111112122111111111111111111111", "positions_angstrom": [[-0.132, 5.615, 14.19], [4.242, 4.694, 13.18], [9.56, 9.946, 11.175], [1.411, 0.421, 10.138], [0.082, 7.791, 12.527], [5.322, 8.464, 16.597], [4.453, 9.65, 7.108], [1.922, 1.817, 14.068], [8.537, 1.467, 6.66], [8.06, 7.185, 10.71], [4.357, 6.095, 12.365], [7.376, 3.233, 5.347], [0.946, 4.693, 7.349], [6.156, 10.384, 12.532], [5.923, 0.175, 10.972], [6.876, 3.673, 9.27], [5.668, 2.308, 6.872], [8.155, 1.616, 14.352], [1.755, 1.982, 10.561], [7.638, 4.477, 6.388], [7.572, 4.648, 10.348], [6.967, 2.127, 9.749], [7.037, 1.801, 6.132], [3.736, 7.984, 9.168], [4.101, 9.403, 17.176], [10.44, 10.288, 9.843], [4.227, 7.091, 6.761], [0.634, 2.072, 6.94], [2.06, 8.692, 7.242], [9.156, 9.529, 13.874], [3.154, 2.138, 11.295], [4.109, 5.968, 10.776], [9.678, 1.794, 13.803], [0.62, 2.286, 11.733], [8.179, 6.829, 13.239], [10.15, 5.696, 7.372], [10.059, 9.333, 12.612], [1.544, 3.213, 7.678], [5.978, 0.838, 9.519], [6.539, 0.26, 5.755], [0.088, 8.867, 9.074], [5.784, 6.479, 8.737], [7.687, 3.846, 7.886], [4.573, 2.698, 7.998], [6.98, 7.52, 11.923], [4.859, 7.111, 9.89], [0.469, 8.68, 7.492], [9.09, 5.178, 6.247], [5.753, 8.009, 10.861], [5.279, 3.87, 8.912], [7.096, 1.069, 13.204], [10.352, 9.984, 6.716], [4.746, 10.496, 13.288], [0.608, 1.493, 13.136], [9.738, 0.863, 8.847], [9.752, 6.401, 12.946], [5.798, 6.813, 7.13], [8.776, 5.775, 10.314], [4.536, 1.378, 8.954], [9.944, 0.983, 7.246], [3.575, 8.362, 7.578], [9.778, 5.485, 11.564], [6.461, 5.6, 6.301], [3.51, 10.376, 16.01], [6.073, 9.755, 6.972], [8.109, 0.68, 15.687], [9.519, 5.755, 8.866], [6.605, 8.215, 6.82], [3.15, 3.108, 7.337], [6.627, 10.364, 8.387], [1.504, 2.949, 9.266], [10.481, 7.232, 6.975], [4.335, 1.912, 22.652], [0.866, 10.356, 12.867], [0.833, 8.633, 24.042], [0.83, 9.887, 22.459], [9.303, 8.756, 17.117], [6.082, 6.049, 22.941], [6.097, 5.842, 20.817], [0.835, 7.162, 22.654], [6.081, 4.674, 24.412], [7.829, 9.889, 22.459], [9.582, 6.05, 22.942], [4.335, 3.382, 24.043], [0.132, 2.248, 16.76], [2.263, 7.048, 19.193], [2.114, 1.642, 16.232], [9.135, 6.18, 20.524], [7.832, 7.165, 22.652], [4.197, 2.588, 15.63], [0.391, 8.107, 19.568], [0.836, 4.636, 22.462], [5.828, 0.605, 20.708], [4.429, 3.112, 19.946], [0.899, 8.509, 16.84], [1.056, 9.908, 20.335], [3.814, 3.872, 17.273], [2.584, 2.234, 24.469], [2.582, 4.675, 24.42], [2.932, 5.107, 18.546], [8.874, 7.781, 19.235], [9.578, 2.236, 24.469], [2.585, 7.486, 24.47], [5.649, 4.584, 18.275], [7.66, 9.137, 19.868], [5.732, 6.501, 17.44], [8.629, 4.358, 18.122], [6.082, 9.926, 24.417], [7.833, 1.917, 22.643], [4.333, 7.164, 22.65], [0.88, 10.412, 15.823], [9.58, 0.799, 22.942], [4.334, 5.03, 20.222], [6.081, 7.483, 24.468], [9.583, 7.485, 24.468], [4.339, 9.888, 22.457], [4.33, 4.637, 22.461], [2.582, 0.8, 22.942], [2.459, 0.86, 20.766], [7.514, 2.811, 19.996], [0.832, 1.912, 22.659], [4.042, 1.267, 19.727], [4.334, 8.633, 24.041], [0.724, 10.395, 18.375], [2.583, 9.926, 24.41], [7.833, 3.383, 24.038], [9.777, 0.516, 17.106], [2.812, 8.444, 17.586], [7.833, 4.641, 22.456], [6.087, 2.232, 24.466], [7.832, 8.634, 24.043], [9.581, 4.677, 24.413], [6.085, 0.797, 22.941], [2.765, 8.744, 20.268], [2.679, 6.008, 20.857], [7.761, 4.837, 19.915], [7.875, 0.832, 20.258], [9.76, 0.54, 20.813], [0.833, 3.385, 24.046], [4.645, 5.416, 16.03], [2.584, 6.047, 22.946], [9.578, 9.927, 24.414], [0.817, 6.589, 17.54], [4.646, 10.151, 18.515], [2.394, 5.714, 14.719], [6.836, 8.926, 12.837], [4.148, 2.336, 13.321], [7.647, 8.68, 15.306], [-0.183, 4.653, 16.702], [3.146, 1.953, 17.964], [7.62, 3.073, 14.85], [7.376, 6.656, 18.599], [6.513, 5.049, 14.459], [7.187, 6.516, 15.95], [2.043, 3.83, 16.238], [3.529, 7.241, 13.11], [2.744, 9.327, 13.945], [1.558, 7.869, 15.144], [4.489, 7.012, 19.031], [7.09, 2.663, 17.439], [5.265, 8.651, 20.534], [8.264, 0.829, 18.338], [5.993, 6.323, 12.561]]}, "notes_on_the_results": {"known_limit": "Where our DFT code holds a lanthanide's 4f shell in the core, it uses pslibrary's PAW files with an added f projector. That projector was set by agreement with VASP, so a repeat in VASP isn't wholly independent. "}, "run_times": ["melt and quench of 2 cells with the learned potential PET-MAD, 64 runs (163 atoms): 2,326 to 5,967 s each on 4 vCPUs (AMD EPYC, Intel Xeon).", "r²SCAN relaxation in our DFT code, 128 runs (163 atoms): 181 to 1,067 s each on 16 vCPUs (AMD EPYC, Intel Xeon).", "HSE06 single point in our DFT code, 4 runs (163 atoms): 485 to 1,467 s each on 16 vCPUs (AMD EPYC, Intel Xeon)."]}